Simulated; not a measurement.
{"formula": "ScFe4Zn8", "space_group": "I4/mmm", "property": "plasma frequency and Fermi velocity", "method": {"name": "r²SCAN", "program": "The DFT code and BoltzTraP2 26.3.1", "known_error": "In our tests on 28 metals, its plasma frequencies missed the measured ones by 13% in the median and were mostly too high, most of all in the magnets Fe and FeSn, at 1.7 and 2.6 times the measured."}, "notes": ["BoltzTraP2 interpolated the bands from 1323 irreducible k-points. The sums over the Fermi surface are at 300 K, without spin–orbit coupling. The plasma frequency is Drude's, unscreened. All electrons are taken to have one mean free path λ, which isn't calculated. Correlations that make electrons heavier are left out.", "These are the figures of the magnetic order that is given, and can change much with that order.", "The remaining notes are on the crystal's structure and ground state.", "r²SCAN puts the magnetic metals Cr, Fe and Co too low in energy beside many of their compounds, so one that has been made can seem unstable, most of all where that element is among its competing phases.", "r²SCAN can give a metal moments that are too large, or that the real one lacks, and can choose the wrong order."], "values": {"plasma_frequency_eV": 2.89, "rms_fermi_velocity_1e5_m_per_s": 2.79, "resistivity_times_mean_free_path_1e-16_ohm_m2": 17.8, "lowest_plasma_frequency_eV": 2.84, "highest_plasma_frequency_eV": 2.99, "resistivity_times_mean_free_path_along_best_axis_1e-16_ohm_m2": 16.0, "resistivity_times_mean_free_path_along_worst_axis_1e-16_ohm_m2": 18.8}, "structure": {"cell": {"a": 8.591, "c": 5.013}, "sites": [["Sc", "2a", 0, 0, 0], ["Fe", "8f", 0.25, 0.25, 0.25], ["Zn", "8i", 0.3368, 0, 0], ["Zn", "8j", 0.2783, 0.5, 0]], "relaxed_in": "r²SCAN", "starting_structure": "a calculated one from the Alexandria database"}, "ground_state": {"method": "r²SCAN", "program": "dft", "energy_above_hull_meV_per_atom": 94, "magnetic_order": "antiferromagnetic"}, "notes_on_the_results": {"notes": ["The plasma frequency is 2.84 eV in the ab plane and 2.99 along c, with a root mean square of 2.89. On their own k-mesh, these sums have 0.58 states per eV and atom at the Fermi level.", "The resistivity times λ is 18.8 × 10⁻¹⁶ Ω m² in the ab plane and 16.0 along c, with a harmonic mean of 17.8."]}, "run_times": {"this_property": ["r²SCAN single point with band energies, 8 runs (13 atoms, 500 k-points, spin-polarised): from 27 s (bands at 82 k-points) to 93 s (bands at 661 k-points) on 16 vCPUs, summing to 7.8 min.", "BoltzTraP2, band interpolation and Boltzmann transport, 4 runs (13 atoms, 14 bands): from 4 s (82 irreducible k-points) to 13 s (1,323 irreducible k-points) on 4 vCPUs (AMD EPYC), summing to 28 s.", "Together these used 2.1 vCPU-hours."]}}